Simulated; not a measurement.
{"material": "amorphous SiO₂/largely crystalline HfO₂ with an oxide layer of 75% Sn and 25% Sc", "family": "dipole layers between amorphous silica and largely crystalline hafnia", "design": {"dopant": "Sc", "codopant": "Sn", "share": 75}, "added_cations_1e14_per_cm2": {"Sc": 1.81, "Sn": 5.44}, "method": "Learned potentials made this structure. NEP89 quenched the two films, and PET-MAD relaxed them, and then, with every mass set to 25 u, melted the middle of the stack at 5000 K, held it at 3200 K for 4.5 ps, cooled it to 1400 K in 9 ps and then to 100 K, and relaxed it. r²SCAN at 500 eV (PAW, Γ point, dipole correction) then relaxed it for up to 12 steps, towards 0.12 eV/Å. Atoms tagged 0 stayed where the potentials put them, and those tagged 2 moved as one body. The undoped stacks' and crystalline oxides' values were calculated beforehand in the DFT code, with the same PAW files. A threshold shift is the vacuum step of a blank, which is the same stack with a layer of HfO₂, less this stack's.", "check_against_measurements": "This method missed its check: for six elements, differences between mean shifts were 0.32 V off, where 0.25 was allowed and predicting no change gives 0.44. That supports a large change's direction, and not its size. The other quantities are unchecked. Measured with Sc alone, in other stacks: −0.05 V for a whole film of its oxide, with fixed charge taken out (Adachi et al., ECS Transactions 11(4), 157, 2007). No measured shift was compared for Sn.", "limits": "There is no silicon channel, gate metal or fixed charge, and the layer was put at the interface by hand. The potentials have no explicit long-range electrostatics. PET-MAD's energies favour large dipoles more than r²SCAN's do, so it probably exaggerates differences between layers. The slab's free faces can set its gap. The melt's height is fixed by an assumed volume for each oxide, which the added thickness mostly repeats.", "note": "This is one small glass. Its step scatters from glass to glass by 0.6 to 1.2 V, depending on the layer, so only the mean of many is a prediction. A state's shares are as the DFT code divides it among the atoms, and another division would give other shares.", "zero_of_the_shifts": "The blank only adds HfO₂ to HfO₂, which should shift nothing, yet its vacuum step lies 0.26 ± 0.05 V from that of the stack with no layer, for an unknown cause. So the zero of these shifts is unsure by about that much, and those from the blank were mostly more negative than the measured ones. This layer's mean shift is negative from the blank and positive from the stack with no layer, so the calculation doesn't show which way it moves a threshold.", "threshold_shift_of_all_cells_V": {"mean": -0.063, "standard_error": 0.071, "cells": 120, "mean_from_the_stack_with_no_layer": 0.221}, "r2SCAN": {"vacuum_step_hafnia_less_silica_eV": -0.792, "slab_gap_eV": 3.449, "highest_filled_state_shares": {"Si": 0.01, "O": 0.96, "Hf": 0.01, "Sn": 0.01, "Sc": 0.0}, "lowest_empty_state_shares": {"Si": 0.04, "O": 0.58, "Hf": 0.04, "Sn": 0.33, "Sc": 0.01}, "threshold_shift_V": 0.396, "largest_force_left_eV_per_angstrom": 0.054, "dopants": {"Sc": {"effective_coordination_number": 5.26, "oxygen_bond_angstrom": 2.116, "share_of_its_oxygens_on_Si": 0.55, "share_of_its_oxygens_on_Hf": 0.64}, "Sn": {"effective_coordination_number": 5.05, "oxygen_bond_angstrom": 2.022, "share_of_its_oxygens_on_Si": 0.46, "share_of_its_oxygens_on_Hf": 0.58}}, "Si_O_Si_bridges": 39, "oxygens_on_one_Si": 18, "O_O_bonds": 0}, "structure_from_the_learned_potentials": {"cell_angstrom": [10.5, 10.5, 30.0], "elements": "Si O O Si Si Si Si O O Si Si O Si O O O O O O Si O O Si O O O O Si O Si O Si O O O O O O Si O O O Si O Si O Si Si O Si O Si Si O O Si O O O O O O O Si O Si O O O O O O O O O O Hf O O O O O O Hf Hf O Hf Hf Hf Hf O Hf O O Hf Hf Hf O O O O O O Hf Hf O O O O O O O Hf O O Hf O O O O O Hf O Hf O O O O O O O Hf O Hf O Hf Hf O O O Hf O Hf Hf Sn O Sn O O Sc O O O Sn O O Sn O O O Sn Sc O O O Sn O", "tags": "11100111110010101000110110011010100010101011100001110010100110110111010111121121121111111211121121112122112111212211122121112212122112112111221111111111111111111111111", "positions_angstrom": [[1.003, 3.446, 12.821], [4.905, 4.84, 10.682], [2.631, 0.087, 11.637], [3.596, 3.694, 6.536], [5.059, 10.08, 8.356], [0.004, 6.107, 14.283], [2.87, 5.61, 16.469], [10.114, 9.788, 12.215], [7.968, 3.672, 15.169], [2.821, 9.329, 10.65], [6.963, 6.134, 8.123], [6.933, 4.547, 8.414], [10.205, 9.226, 10.699], [4.485, 0.013, 5.145], [1.643, 6.081, 17.534], [4.47, 0.942, 7.659], [0.675, 4.21, 11.432], [0.477, 1.61, 7.803], [4.698, 9.013, 7.208], [1.615, 8.083, 6.994], [4.972, 6.446, 12.743], [10.318, 5.829, 9.268], [4.222, 6.594, 6.488], [9.032, 3.771, 10.028], [0.457, 4.61, 13.854], [10.227, 4.294, 7.145], [6.672, 10.283, 8.522], [4.795, 7.964, 12.255], [1.674, 1.011, 17.951], [5.058, 1.201, 6.142], [8.752, 4.212, 17.757], [3.952, 9.093, 5.744], [9.915, 10.386, 9.606], [4.401, 7.62, 5.208], [2.312, 8.982, 5.785], [0.42, 6.954, 6.922], [1.457, 10.197, 14.383], [8.428, 6.353, 7.42], [4.698, 3.529, 9.656], [5.656, 6.439, 7.231], [1.27, 8.775, 10.394], [4.059, 3.789, 8.083], [6.472, 4.164, 14.785], [3.712, 2.47, 10.355], [7.602, 3.384, 9.332], [4.502, 2.638, 5.692], [7.608, 0.792, 7.623], [0.862, 3.185, 7.62], [8.03, 2.126, 8.495], [7.386, 7.49, 10.782], [5.298, 3.272, 15.38], [0.092, 4.369, 9.964], [9.959, 5.845, 7.661], [2.048, 3.235, 6.519], [8.883, 8.163, 10.738], [10.395, 0.1, 8.056], [6.866, 7.252, 9.28], [1.39, 3.783, 9.046], [3.802, 5.15, 5.887], [3.995, 9.782, 9.559], [5.241, 1.119, 13.094], [8.996, 0.065, 7.194], [0.628, 3.446, 17.424], [5.829, 5.305, 11.973], [0.916, 9.347, 7.795], [0.354, 0.864, 14.161], [6.204, 2.866, 9.998], [6.265, 8.413, 11.59], [6.688, 1.162, 6.307], [1.146, 7.148, 14.886], [2.917, 7.122, 7.403], [9.582, 6.939, 13.242], [6.187, 6.068, 18.717], [1.342, 3.815, 20.247], [9.13, 9.967, 20.222], [6.805, 0.317, 24.855], [7.912, 3.314, 19.465], [1.898, 8.625, 17.219], [8.735, 6.094, 23.215], [9.434, 8.544, 15.548], [4.779, 9.069, 15.999], [9.999, 4.053, 22.473], [4.181, 5.435, 17.437], [10.441, 0.425, 18.885], [8.414, 8.331, 19.163], [6.39, 3.11, 17.968], [3.146, 1.31, 19.31], [5.16, 6.974, 20.271], [0.242, 2.476, 21.492], [5.332, 5.894, 23.724], [9.152, 7.577, 21.021], [5.7, 2.43, 21.849], [9.166, 1.14, 17.28], [3.645, 9.485, 23.683], [6.065, 10.42, 19.906], [10.383, 5.956, 21.774], [7.671, 7.672, 22.508], [4.043, 0.142, 20.797], [3.858, 5.42, 20.181], [0.596, 2.001, 15.341], [6.717, 4.895, 24.698], [0.924, 6.472, 19.956], [0.437, 7.594, 22.978], [5.565, 9.936, 23.664], [2.228, 7.818, 19.25], [6.681, 8.458, 20.538], [7.479, 2.76, 22.765], [3.379, 7.83, 21.121], [6.132, 6.349, 21.934], [1.043, 9.206, 19.871], [2.057, 2.557, 22.599], [7.299, 7.764, 17.11], [2.809, 0.628, 22.427], [6.13, 7.964, 23.835], [4.316, 8.906, 13.492], [5.203, 7.296, 16.937], [3.548, 8.007, 11.245], [6.45, 0.349, 22.047], [4.691, 4.18, 22.701], [6.367, 4.05, 20.486], [3.578, 6.625, 24.226], [2.93, 4.189, 21.634], [9.235, 4.808, 20.196], [8.229, 10.009, 16.428], [8.613, 9.351, 23.126], [9.957, 0.885, 22.57], [9.742, 9.228, 17.835], [8.969, 2.481, 24.804], [7.273, 9.164, 14.377], [1.905, 5.72, 22.192], [4.525, 1.371, 23.251], [0.219, 4.867, 18.794], [9.338, 0.329, 14.543], [8.247, 1.009, 23.685], [7.252, 9.873, 18.35], [10.256, 9.359, 21.873], [8.371, 4.136, 23.9], [6.604, 0.702, 15.875], [1.513, 1.043, 20.605], [4.083, 2.787, 20.445], [2.528, 7.752, 22.982], [1.523, 9.684, 22.731], [4.946, 4.218, 18.924], [0.229, 7.625, 16.739], [5.242, 1.866, 16.778], [9.733, 5.865, 15.741], [8.015, 5.852, 16.824], [3.599, 1.16, 15.804], [4.295, 7.981, 18.648], [9.452, 2.872, 16.26], [7.237, 6.004, 11.462], [9.461, 6.7, 18.165], [6.225, 4.275, 13.159], [2.181, 2.484, 16.443], [6.846, 1.677, 20.145], [2.582, 3.104, 13.009], [5.556, 10.196, 14.431], [3.532, 6.901, 15.697], [3.633, 2.875, 17.932], [4.83, 0.594, 18.406], [3.636, 1.686, 12.14], [2.76, 8.85, 15.265], [9.608, 2.113, 19.814], [2.521, 4.303, 15.658], [6.41, 5.682, 15.616], [9.106, 8.876, 13.619], [0.291, 1.964, 12.908]]}, "structure_after_r2SCAN": {"cell_angstrom": [10.5, 10.5, 30.0], "elements": "Si O O Si Si Si Si O O Si Si O Si O O O O O O Si O O Si O O O O Si O Si O Si O O O O O O Si O O O Si O Si O Si Si O Si O Si Si O O Si O O O O O O O Si O Si O O O O O O O O O O Hf O O O O O O Hf Hf O Hf Hf Hf Hf O Hf O O Hf Hf Hf O O O O O O Hf Hf O O O O O O O Hf O O Hf O O O O O Hf O Hf O O O O O O O Hf O Hf O Hf Hf O O O Hf O Hf Hf Sn O Sn O O Sc O O O Sn O O Sn O O O Sn Sc O O O Sn O", "tags": "11100111110010101000110110011010100010101011100001110010100110110111010111121121121111111211121121112122112111212211122121112212122112112111221111111111111111111111111", "positions_angstrom": [[1.104, 3.646, 12.84], [5.006, 4.892, 10.707], [2.686, 0.19, 11.661], [3.596, 3.694, 6.536], [5.059, 10.08, 8.356], [0.154, 6.332, 14.325], [3.079, 5.83, 16.512], [10.116, 9.918, 12.187], [8.173, 3.905, 15.195], [2.862, 9.41, 10.698], [6.963, 6.134, 8.123], [6.933, 4.547, 8.414], [10.24, 9.287, 10.704], [4.485, 0.013, 5.145], [1.839, 6.306, 17.548], [4.47, 0.942, 7.659], [0.683, 4.329, 11.439], [0.477, 1.61, 7.803], [4.698, 9.013, 7.208], [1.615, 8.083, 6.994], [5.065, 6.558, 12.743], [10.324, 5.84, 9.262], [4.222, 6.594, 6.488], [9.046, 3.774, 10.028], [0.623, 4.847, 13.867], [10.227, 4.294, 7.145], [6.672, 10.283, 8.522], [4.902, 8.084, 12.273], [1.909, 1.256, 18.009], [5.058, 1.201, 6.142], [8.966, 4.512, 17.807], [3.952, 9.093, 5.744], [9.943, 10.434, 9.606], [4.401, 7.62, 5.208], [2.312, 8.982, 5.785], [0.42, 6.954, 6.922], [1.63, 10.43, 14.406], [8.428, 6.353, 7.42], [4.731, 3.585, 9.664], [5.656, 6.439, 7.231], [1.315, 8.86, 10.435], [4.059, 3.789, 8.083], [6.682, 4.417, 14.831], [3.71, 2.57, 10.376], [7.611, 3.384, 9.334], [4.502, 2.638, 5.692], [7.608, 0.792, 7.623], [0.862, 3.185, 7.62], [8.03, 2.126, 8.495], [7.454, 7.558, 10.753], [5.509, 3.567, 15.484], [0.101, 4.388, 9.963], [9.959, 5.845, 7.661], [2.048, 3.235, 6.519], [8.956, 8.203, 10.684], [10.395, 0.1, 8.056], [6.888, 7.263, 9.274], [1.39, 3.783, 9.046], [3.802, 5.15, 5.887], [4.013, 9.808, 9.573], [5.288, 1.287, 13.123], [8.996, 0.065, 7.194], [0.833, 3.688, 17.496], [5.925, 5.408, 11.991], [0.916, 9.347, 7.795], [0.52, 1.094, 14.246], [6.212, 2.87, 10.001], [6.345, 8.506, 11.548], [6.688, 1.162, 6.307], [1.3, 7.392, 14.899], [2.917, 7.122, 7.403], [9.693, 7.152, 13.315], [6.431, 6.342, 18.727], [1.594, 4.129, 20.307], [9.401, 10.277, 20.271], [7.062, 0.63, 24.913], [8.138, 3.615, 19.516], [2.106, 8.846, 17.222], [8.992, 6.407, 23.272], [9.59, 8.767, 15.607], [4.903, 9.31, 16.022], [10.256, 4.366, 22.531], [4.385, 5.692, 17.497], [10.639, 0.74, 18.892], [8.669, 8.638, 19.231], [6.615, 3.384, 18.028], [3.378, 1.582, 19.376], [5.419, 7.259, 20.311], [0.495, 2.784, 21.546], [5.589, 6.207, 23.782], [9.411, 7.889, 21.08], [5.951, 2.75, 21.912], [9.352, 1.425, 17.323], [3.902, 9.798, 23.74], [6.32, 10.726, 19.973], [10.641, 6.265, 21.838], [7.928, 7.985, 22.566], [4.297, 0.436, 20.86], [4.128, 5.708, 20.247], [0.788, 2.233, 15.411], [6.974, 5.208, 24.756], [1.164, 6.77, 19.987], [0.694, 7.908, 23.036], [5.822, 10.249, 23.722], [2.471, 8.112, 19.309], [6.934, 8.757, 20.597], [7.736, 3.073, 22.823], [3.646, 8.122, 21.175], [6.375, 6.667, 21.99], [1.316, 9.516, 19.908], [2.314, 2.87, 22.657], [7.482, 8.077, 17.135], [3.066, 0.942, 22.485], [6.387, 8.277, 23.892], [4.504, 9.05, 13.518], [5.392, 7.552, 16.961], [3.592, 8.116, 11.341], [6.707, 0.662, 22.105], [4.948, 4.494, 22.759], [6.605, 4.366, 20.531], [3.835, 6.938, 24.284], [3.185, 4.495, 21.701], [9.479, 5.102, 20.255], [8.401, 10.265, 16.476], [8.87, 9.664, 23.184], [10.214, 1.198, 22.628], [9.971, 9.509, 17.871], [9.226, 2.794, 24.862], [7.408, 9.402, 14.413], [2.162, 6.033, 22.25], [4.782, 1.684, 23.309], [0.455, 5.136, 18.85], [9.515, 0.539, 14.605], [8.504, 1.322, 23.743], [7.503, 10.172, 18.425], [10.516, 9.681, 21.94], [8.628, 4.449, 23.957], [6.764, 0.917, 15.907], [1.767, 1.353, 20.682], [4.326, 3.073, 20.509], [2.785, 8.065, 23.04], [1.78, 9.997, 22.788], [5.159, 4.478, 18.972], [0.422, 7.875, 16.779], [5.461, 2.131, 16.829], [9.916, 6.088, 15.803], [8.201, 6.157, 16.911], [3.816, 1.45, 15.856], [4.533, 8.249, 18.684], [9.659, 3.17, 16.313], [7.33, 6.09, 11.463], [9.653, 6.989, 18.22], [6.383, 4.447, 13.215], [2.385, 2.725, 16.503], [7.091, 1.988, 20.207], [2.684, 3.292, 13.0], [5.679, 10.405, 14.47], [3.73, 7.106, 15.72], [3.829, 3.143, 18.012], [5.082, 0.892, 18.471], [3.67, 1.803, 12.162], [2.914, 9.009, 15.26], [9.857, 2.427, 19.861], [2.729, 4.525, 15.699], [6.651, 5.947, 15.646], [9.227, 9.085, 13.688], [0.4, 2.164, 12.981]]}, "run_times": ["melt and quench of 2 cells with the learned potential PET-MAD, 64 runs (167 atoms): 2,119 to 5,516 s each on 4 vCPUs (AMD EPYC, Intel Xeon).", "r²SCAN relaxation, 127 runs (167 atoms): 116 to 1,240 s each on 16 vCPUs (AMD EPYC, Intel Xeon).", "HSE06 single point, 4 runs (167 atoms): 439 to 842 s each on 16 vCPUs (AMD EPYC, Intel Xeon)."]}